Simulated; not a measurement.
{"formula": "Na4RuH6", "space_group": "R-3c", "property": "effective masses", "method": {"name": "r²SCAN without spin–orbit coupling or phonons, as the bare bands' conductivity masses, averaged over each edge's carriers at 300 K", "program": "The DFT code and BoltzTraP2 26.3.1"}, "notes": ["A carrier's mass is the harmonic mean over directions.", "The distance to the next band is the least at one k-point, among the states within 0.1 eV of the edge.", "Coordinates of k are in the reciprocal axes of the conventional cell.", "The remaining notes are on the crystal's structure and ground state.", "The gap in r²SCAN is typically 20 to 30% too narrow, by our tests."], "caution": "Some of these results are doubtful; see the notes after them.", "structure": {"cell": {"a": 9.044, "c": 11.267}, "sites": [["Na", "6a", 0, 0, 0.25], ["Na", "18e", 0.3803, 0, 0.25], ["Ru", "6b", 0, 0, 0], ["H", "36f", 0.0307, 0.1705, 0.4115]], "relaxed_in": "r²SCAN", "starting_structure": "a calculated one from the Materials Project"}, "values": {"electron_mass_mₑ": 0.73, "electron_masses_by_direction_mₑ": {"in the ab plane": 0.75, "along c": 0.7}, "electron_density_of_states_mass_mₑ": 1.4, "effective_density_of_conduction_states_at_300_K_per_cm3": 4.1e+19, "conduction_bottom_at": "Γ", "distance_to_the_next_conduction_band_eV": 0.0, "hole_mass_mₑ": 14, "hole_masses_by_direction_mₑ": {"in the ab plane": 16, "along c": 12}, "hole_density_of_states_mass_mₑ": 27, "effective_density_of_valence_states_at_300_K_per_cm3": 3.5e+21, "valence_top_at": "zone-boundary point k = (0, 0.5, 1)", "distance_to_the_next_valence_band_eV": 0.0}, "ground_state": {"method": "r²SCAN", "program": "dft", "energy_above_hull_meV_per_atom": 0, "magnetic_order": "none"}, "notes_on_the_results": {"notes": ["Two bands meet at the conduction bottom.", "With spin–orbit coupling the valence top is at Γ, so the holes' masses may differ from these."], "on_the_method": {"known_error": "We have no test on bands as narrow as its holes', whose masses depend strongly on the functional, and whose real carriers often hop as small polarons."}}, "run_times": {"this_property": ["r²SCAN single point with band energies, 6 runs (22 atoms, 32 k-points): from 5 s (bands at 35 k-points) to 14 s (bands at 320 k-points) on 16 vCPUs (AMD EPYC), summing to 61 s.", "r²SCAN single point with band energies (22 atoms, 32 k-points, bands at 1 k-point): 9 s on 4 vCPUs (AMD EPYC).", "BoltzTraP2, band interpolation and Boltzmann transport (22 atoms, 8 bands, 578 irreducible k-points): 17 s on 4 vCPUs (AMD EPYC).", "Together these used 18 vCPU-minutes."]}}